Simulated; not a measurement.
{"formula": "Lu6FeSb2", "space_group": "P-62m", "property": "electric field gradients and quadrupole couplings", "method": {"name": "r²SCAN", "program": "dft", "known_error": "In our tests on 74 crystals, none a known magnet or with a U, 83 quadrupole couplings lay typically 10% from the measured ones, but small ones can be far off, and in four salts with nearly degenerate d orbitals Fe's Mössbauer splittings were mostly 1.6 to 3 times too large."}, "notes": ["The gradients are for atoms at rest. Vzz is the tensor's principal value of largest size. A coupling is the size of eQVzz/h, for the isotope's tabulated quadrupole moment Q (Stone, IAEA, INDC(NDS)-0833, 2021). A site's number counts its element's sites in the structure's order.", "Spin–orbit coupling is left out, which can move the gradients at and beside Lu and Sb. In our tests it moved some heavy elements' by next to nothing, and Bi's in Bi₂Se₃ by over half.", "The gradients are those of the magnetic state, whose order, uneven filling of the orbitals or slight distortion can give a site a gradient or an asymmetry that the structure's symmetry forbids. Where it makes a site's atoms differ, the largest is given. An NQR line leaves out the hyperfine field of that order, which would split it.", "The remaining notes are on the crystal's structure and ground state.", "r²SCAN can give a metal moments that are too large, or that the real one lacks, and can choose the wrong order."], "caution": "Some of these results are doubtful; see the notes after them.", "values": {"sites": {"Lu1": {"Vzz_1e21_V_per_m2": -11.0, "asymmetry": 0.46, "isotope": "175Lu", "quadrupole_coupling_size_MHz": 928, "highest_NQR_line_MHz": 195}, "Lu2": {"Vzz_1e21_V_per_m2": 8.33, "asymmetry": 0.5, "isotope": "175Lu", "quadrupole_coupling_size_MHz": 703, "highest_NQR_line_MHz": 147}, "Fe": {"Vzz_1e21_V_per_m2": 0.59, "asymmetry": 0.0}, "Sb": {"Vzz_1e21_V_per_m2": -2.05, "asymmetry": 0.0, "Vzz_axis": "along c", "isotope": "121Sb", "quadrupole_coupling_size_MHz": 26.9, "highest_NQR_line_MHz": 8.07}}}, "structure": {"cell": {"a": 7.979, "c": 4.09}, "sites": [["Lu", "3f", 0.3934, 0, 0], ["Lu", "3g", 0.7625, 0, 0.5], ["Fe", "1a", 0, 0, 0], ["Sb", "2d", "1/3", "2/3", 0.5]], "relaxed_in": "r²SCAN", "starting_structure": "a measured one from the Crystallography Open Database"}, "ground_state": {"method": "r²SCAN", "program": "dft", "energy_above_hull_meV_per_atom": 0, "magnetic_order": "ferromagnetic"}, "notes_on_the_results": {"notes": ["By Löwdin's projections, Sb's p orbital along the axis of Vzz holds 1.29 electrons, and the two across it 1.28 each on average. These counts move charge from anions to cations, so they compare only between sites with like neighbours, and to about 0.03 electron. In our tests an imbalance of under 0.2 electron followed the gradient poorly.", "At Lu1, Lu2 and Fe, a coarser mesh of k-points may change the gradient by up to a quarter, or by 0.04 × 10²¹ V/m² where it is small."]}, "run_times": {"this_property": ["r²SCAN single point with electric field gradients, 2 runs (9 atoms, spin-polarised): 1.9 min (1,024 k-points) and 3.0 min (2,420 k-points) on 16 vCPUs (AMD EPYC).", "r²SCAN single point (9 atoms, 576 k-points, spin-polarised): 73 s on 16 vCPUs (AMD EPYC).", "Together these used 98 vCPU-minutes."]}}